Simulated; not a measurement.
{"material": "amorphous SiO₂/largely crystalline HfO₂ with an oxide layer of 50% Ga and 50% Yb", "family": "dipole layers between amorphous silica and largely crystalline hafnia", "design": {"dopant": "Ga", "codopant": "Yb", "share": 50}, "added_cations_1e14_per_cm2": {"Ga": 3.63, "Yb": 3.63}, "method": "Learned potentials made this structure. NEP89 quenched the two films, and PET-MAD relaxed them, and then, with every mass set to 25 u, melted the middle of the stack at 5000 K, held it at 3200 K for 4.5 ps, cooled it to 1400 K in 9 ps and then to 100 K, and relaxed it. r²SCAN in VASP at 420 eV (PAW, Γ point, dipole correction) then relaxed it for up to 12 steps, towards 0.12 eV/Å. Atoms tagged 0 stayed where the potentials put them, and those tagged 2 moved as one body. A threshold shift is the vacuum step of a blank, which is the same stack with a layer of HfO₂, less this stack's. The learned potential is poor for open 4f shells, so it melted Lu in place of Yb, and only the DFT relaxation tells the two apart. There Yb is trivalent, with its 4f electrons held in the core, so their levels are left out of the gap. Our DFT code has no PAW file of Eu, Gd or Yb with 4f in the core, so VASP calculated these cells. The undoped ones are our DFT code's.", "check_against_measurements": "This method missed its check: for six elements, differences between mean shifts were 0.32 V off, where 0.25 was allowed and predicting no change gives 0.44. That supports a large change's direction, and not its size. The other quantities are unchecked. No measured shift was compared for Ga. No measured shift was compared for Yb.", "limits": "There is no silicon channel, gate metal or fixed charge, and the layer was put at the interface by hand. The potentials have no explicit long-range electrostatics. PET-MAD's energies favour large dipoles more than r²SCAN's do, so it probably exaggerates differences between layers. The slab's free faces can set its gap. The melt's height is fixed by an assumed volume for each oxide, which the added thickness mostly repeats.", "note": "This is one small glass. Its step scatters from glass to glass by 0.6 to 1.2 V, depending on the layer, so only the mean of many is a prediction. A state's shares are of its weight inside VASP's PAW spheres, and another division would give other shares.", "zero_of_the_shifts": "The blank only adds HfO₂ to HfO₂, which should shift nothing, yet its vacuum step lies 0.26 ± 0.05 V from that of the stack with no layer, for an unknown cause. So the zero of these shifts is unsure by about that much, and those from the blank were mostly more negative than the measured ones.", "threshold_shift_of_all_cells_V": {"mean": 0.029, "standard_error": 0.077, "cells": 128, "mean_from_the_stack_with_no_layer": 0.294}, "r2SCAN": {"vacuum_step_hafnia_less_silica_eV": -0.797, "slab_gap_eV": 4.159, "highest_filled_state_shares": {"O": 0.95, "Si": 0.0, "Hf": 0.0, "Ga": 0.01, "Yb": 0.04}, "lowest_empty_state_shares": {"O": 0.37, "Si": 0.05, "Hf": 0.13, "Ga": 0.22, "Yb": 0.24}, "threshold_shift_V": 0.023, "largest_force_left_eV_per_angstrom": 0.091, "dopants": {"Ga": {"effective_coordination_number": 4.13, "oxygen_bond_angstrom": 1.877, "share_of_its_oxygens_on_Si": 0.6, "share_of_its_oxygens_on_Hf": 0.27}, "Yb": {"effective_coordination_number": 4.98, "oxygen_bond_angstrom": 2.193, "share_of_its_oxygens_on_Si": 0.4, "share_of_its_oxygens_on_Hf": 0.55}}, "Si_O_Si_bridges": 41, "oxygens_on_one_Si": 14, "O_O_bonds": 0}, "structure_from_the_learned_potentials": {"cell_angstrom": [10.5, 10.5, 29.0], "elements": "O O O O O O Si O O O O Si O Si O O O O O O Si Si O O O Si O O Si Si O O Si O O O Si Si O O O Si O Si O Si O O O O O Si Si Si O O Si Si O Si O Si O Si O O O Si O O O Si O O O Hf O O O Hf Hf Hf O O O Hf Hf O O O O O O O O O O O Hf O O Hf O Hf O Hf O O Hf Hf O O Hf O O Hf Hf Hf O O O O O Hf Hf Hf O O O O O O Hf O O O Hf Hf O O Hf Hf O O O Ga O O Ga O O O Ga O Yb O O Yb Yb O O Ga Yb O", "tags": "10001101011011010100010001101011110100110100101110011000110110110010001012112222121121221212222111111221211221212112211222212111121221121112221211111111111111111111", "positions_angstrom": [[0.402, 3.977, 9.844], [0.661, 9.747, 8.333], [6.392, 0.08, 6.068], [7.056, 6.276, 7.958], [9.779, 2.104, 11.622], [6.507, 4.805, 10.053], [3.548, 4.322, 8.58], [2.702, 3.747, 14.776], [1.014, 5.761, 5.71], [1.651, 9.57, 10.94], [6.567, 8.305, 12.897], [2.032, 4.522, 6.009], [3.769, 8.511, 12.325], [7.138, 9.302, 10.046], [0.21, 8.219, 6.215], [8.361, 2.295, 9.588], [8.786, 9.761, 7.058], [3.839, 5.379, 9.753], [6.623, 9.384, 8.483], [3.448, 2.837, 9.228], [7.683, 5.137, 8.889], [5.278, 8.246, 11.845], [4.848, 4.446, 7.611], [6.923, 8.059, 6.133], [3.56, 4.6, 5.358], [0.033, 5.557, 9.546], [7.444, 4.66, 13.078], [0.083, 6.417, 8.122], [1.522, 10.421, 9.565], [8.781, 2.547, 8.083], [7.882, 7.96, 10.436], [4.504, 4.261, 12.022], [2.234, 9.083, 12.37], [2.14, 10.12, 13.6], [0.452, 0.403, 5.955], [1.254, 7.892, 12.848], [10.4, 6.648, 6.512], [6.131, 1.59, 6.636], [0.928, 6.398, 10.603], [0.697, 9.495, 15.81], [1.228, 3.154, 5.56], [0.839, 6.437, 12.243], [7.602, 1.926, 7.195], [0.953, 1.858, 6.521], [2.0, 5.56, 13.013], [5.069, 4.354, 6.004], [8.903, 5.591, 9.936], [5.648, 9.348, 10.757], [7.19, 2.139, 12.016], [2.431, 1.623, 7.131], [10.278, 2.245, 7.576], [0.626, 2.64, 10.842], [8.347, 1.582, 11.029], [3.51, 1.493, 8.323], [5.62, 2.829, 5.684], [5.017, 1.381, 7.789], [6.747, 8.003, 14.489], [7.284, 3.014, 13.396], [8.871, 6.285, 6.025], [5.048, 5.192, 10.839], [0.916, 1.382, 9.853], [7.275, 6.494, 6.367], [8.483, 2.484, 14.316], [2.251, 9.766, 15.212], [2.263, 4.556, 7.621], [8.531, 4.134, 7.951], [8.049, 0.039, 10.642], [10.399, 9.663, 6.888], [6.222, 5.468, 5.612], [3.064, 0.186, 9.132], [5.713, 7.098, 17.826], [7.186, 9.444, 6.948], [7.415, 9.41, 19.719], [3.931, 10.367, 23.63], [3.914, 9.388, 19.784], [9.085, 8.263, 19.538], [9.168, 2.72, 21.629], [7.428, 7.927, 23.585], [7.433, 10.37, 23.633], [5.679, 3.968, 23.213], [5.648, 3.039, 19.512], [7.43, 1.31, 22.108], [9.127, 7.033, 17.877], [8.802, 1.785, 17.797], [3.929, 2.674, 23.58], [2.166, 3.069, 19.482], [3.934, 6.554, 22.107], [9.18, 0.19, 21.819], [5.605, 4.531, 18.073], [3.928, 5.117, 23.638], [0.199, 9.425, 19.529], [2.174, 2.714, 21.628], [0.434, 5.114, 23.642], [9.176, 7.968, 21.627], [5.682, 0.191, 21.816], [5.597, 9.724, 17.961], [7.469, 4.076, 19.641], [3.064, 8.35, 15.459], [3.879, 5.641, 18.348], [7.41, 6.814, 19.897], [0.29, 6.896, 19.983], [5.683, 9.219, 23.205], [5.676, 2.718, 21.625], [0.488, 5.722, 18.333], [7.429, 5.119, 23.642], [9.245, 2.997, 19.518], [0.532, 2.16, 16.313], [0.424, 2.672, 23.583], [9.178, 3.969, 23.217], [5.632, 8.276, 19.519], [5.682, 5.438, 21.823], [3.921, 1.568, 19.982], [7.43, 6.557, 22.113], [4.124, 6.815, 19.982], [5.92, 8.975, 15.443], [2.184, 9.216, 23.205], [0.434, 6.551, 22.11], [7.294, 0.382, 18.307], [3.944, 6.06, 16.318], [2.19, 7.963, 21.621], [7.423, 2.676, 23.585], [3.938, 7.925, 23.578], [9.182, 5.442, 21.83], [2.045, 8.518, 19.555], [3.93, 1.305, 22.105], [9.719, 8.111, 16.184], [9.34, 4.445, 17.97], [8.945, 9.589, 17.492], [0.434, 1.664, 19.717], [0.439, 7.922, 23.577], [0.465, 4.204, 19.799], [2.182, 5.436, 21.82], [9.181, 9.221, 23.21], [3.868, 4.12, 19.798], [9.846, 6.156, 12.666], [0.432, 10.363, 23.636], [7.399, 5.502, 18.164], [3.941, 0.425, 18.286], [5.94, 3.162, 14.348], [2.178, 0.188, 21.816], [0.429, 1.304, 22.11], [2.18, 3.968, 23.213], [2.182, 9.962, 18.096], [5.683, 7.967, 21.621], [2.797, 2.134, 17.787], [6.451, 4.867, 14.804], [5.912, 6.599, 14.676], [8.332, 7.902, 14.794], [2.328, 2.351, 15.961], [5.725, 1.702, 18.009], [7.624, 4.862, 16.203], [3.009, 0.566, 15.826], [2.902, 3.889, 12.889], [7.455, 1.549, 19.979], [7.981, 6.392, 11.838], [0.43, 6.459, 16.166], [2.121, 4.583, 17.891], [2.244, 6.082, 15.168], [9.152, 3.141, 16.127], [5.456, 6.673, 11.41], [1.789, 2.884, 11.896], [4.787, 7.722, 16.196], [0.292, 0.457, 17.788], [2.175, 7.076, 18.226]]}, "structure_after_r2SCAN": {"cell_angstrom": [10.5, 10.5, 29.0], "elements": "O O O O O O Si O O O O Si O Si O O O O O O Si Si O O O Si O O Si Si O O Si O O O Si Si O O O Si O Si O Si O O O O O Si Si Si O O Si Si O Si O Si O Si O O O Si O O O Si O O O Hf O O O Hf Hf Hf O O O Hf Hf O O O O O O O O O O O Hf O O Hf O Hf O Hf O O Hf Hf O O Hf O O Hf Hf Hf O O O O O Hf Hf Hf O O O O O O Hf O O O Hf Hf O O Hf Hf O O O Ga O O Ga O O O Ga O Yb O O Yb Yb O O Ga Yb O", "tags": "10001101011011010100010001101011110100110100101110011000110110110010001012112222121121221212222111111221211221212112211222212111121221121112221211111111111111111111", "positions_angstrom": [[0.333, 3.964, 9.826], [0.661, 9.747, 8.333], [6.392, 0.08, 6.068], [7.056, 6.276, 7.958], [9.703, 2.12, 11.631], [6.495, 4.817, 10.034], [3.548, 4.322, 8.58], [2.604, 3.721, 14.668], [1.014, 5.761, 5.71], [1.605, 9.551, 10.899], [6.464, 8.44, 12.824], [2.032, 4.522, 6.009], [3.668, 8.467, 12.274], [7.065, 9.343, 10.061], [0.21, 8.219, 6.215], [8.345, 2.299, 9.58], [8.786, 9.761, 7.058], [3.831, 5.415, 9.719], [6.623, 9.384, 8.483], [3.448, 2.837, 9.228], [7.683, 5.137, 8.889], [5.182, 8.264, 11.793], [4.848, 4.446, 7.611], [6.923, 8.059, 6.133], [3.56, 4.6, 5.358], [0.009, 5.555, 9.542], [7.258, 4.795, 13.048], [0.083, 6.417, 8.122], [1.512, 10.429, 9.556], [8.781, 2.547, 8.083], [7.86, 8.029, 10.462], [4.476, 4.266, 11.951], [2.146, 9.065, 12.336], [2.068, 10.138, 13.532], [0.452, 0.403, 5.955], [1.116, 7.913, 12.796], [10.4, 6.648, 6.512], [6.131, 1.59, 6.636], [0.905, 6.374, 10.61], [0.64, 9.597, 15.749], [1.228, 3.154, 5.56], [0.793, 6.424, 12.247], [7.602, 1.926, 7.195], [0.953, 1.858, 6.521], [1.974, 5.587, 13.016], [5.069, 4.354, 6.004], [8.881, 5.631, 9.932], [5.531, 9.336, 10.669], [7.075, 2.289, 11.968], [2.431, 1.623, 7.131], [10.278, 2.245, 7.576], [0.554, 2.636, 10.834], [8.246, 1.647, 11.05], [3.51, 1.493, 8.323], [5.62, 2.829, 5.684], [5.017, 1.381, 7.789], [6.669, 8.228, 14.419], [7.07, 3.157, 13.357], [8.871, 6.285, 6.025], [5.044, 5.221, 10.804], [0.874, 1.376, 9.857], [7.275, 6.494, 6.367], [8.244, 2.612, 14.305], [2.19, 9.79, 15.141], [2.263, 4.556, 7.621], [8.531, 4.134, 7.951], [7.889, 0.108, 10.708], [10.399, 9.663, 6.888], [6.222, 5.468, 5.612], [3.064, 0.186, 9.132], [5.477, 7.324, 17.681], [7.186, 9.444, 6.948], [7.34, 9.651, 19.587], [3.815, 10.633, 23.455], [3.84, 9.637, 19.642], [8.998, 8.508, 19.387], [9.051, 2.987, 21.454], [7.311, 8.193, 23.41], [7.317, 10.636, 23.458], [5.562, 4.234, 23.038], [5.54, 3.278, 19.363], [7.314, 1.576, 21.933], [9.012, 7.236, 17.759], [8.731, 2.002, 17.682], [3.812, 2.94, 23.405], [2.056, 3.272, 19.303], [3.817, 6.821, 21.932], [9.064, 0.457, 21.644], [5.526, 4.792, 18.008], [3.812, 5.384, 23.463], [0.137, 9.611, 19.382], [2.057, 2.98, 21.453], [0.317, 5.38, 23.468], [9.059, 8.234, 21.452], [5.566, 0.458, 21.641], [5.544, 9.971, 17.859], [7.394, 4.301, 19.512], [2.959, 8.361, 15.36], [3.771, 5.864, 18.196], [7.273, 7.065, 19.722], [0.189, 7.114, 19.825], [5.567, 9.486, 23.03], [5.56, 2.984, 21.45], [0.37, 5.933, 18.19], [7.312, 5.385, 23.467], [9.154, 3.22, 19.372], [0.414, 2.253, 16.142], [0.307, 2.938, 23.408], [9.061, 4.235, 23.042], [5.537, 8.517, 19.356], [5.566, 5.705, 21.648], [3.819, 1.828, 19.821], [7.314, 6.824, 21.938], [3.954, 7.094, 19.818], [5.795, 9.168, 15.353], [2.068, 9.483, 23.031], [0.318, 6.818, 21.935], [7.213, 0.617, 18.188], [3.923, 6.025, 16.132], [2.073, 8.23, 21.446], [7.307, 2.942, 23.411], [3.821, 8.191, 23.403], [9.065, 5.708, 21.656], [2.002, 8.703, 19.386], [3.814, 1.572, 21.93], [9.636, 8.273, 16.077], [9.24, 4.653, 17.837], [8.874, 9.784, 17.381], [0.332, 1.887, 19.575], [0.322, 8.189, 23.402], [0.389, 4.422, 19.627], [2.066, 5.702, 21.645], [9.065, 9.487, 23.036], [3.714, 4.364, 19.598], [9.808, 6.058, 12.664], [0.315, 10.63, 23.461], [7.325, 5.705, 18.064], [3.871, 0.628, 18.156], [5.702, 3.32, 14.279], [2.062, 0.454, 21.642], [0.313, 1.57, 21.935], [2.063, 4.234, 23.038], [2.111, 10.166, 17.988], [5.567, 8.233, 21.446], [2.69, 2.301, 17.638], [6.238, 5.015, 14.794], [5.857, 6.801, 14.628], [8.26, 8.133, 14.692], [2.221, 2.339, 15.818], [5.645, 1.946, 17.876], [7.488, 5.024, 16.119], [2.977, 0.596, 15.729], [2.879, 3.912, 12.809], [7.348, 1.803, 19.833], [7.958, 6.454, 11.838], [0.249, 6.571, 16.05], [1.98, 4.793, 17.619], [2.095, 5.848, 15.249], [9.081, 3.337, 16.009], [5.435, 6.694, 11.393], [1.727, 2.906, 11.866], [4.663, 7.781, 15.975], [0.198, 0.611, 17.685], [2.07, 7.262, 18.032]]}, "run_times": ["melt and quench of 2 cells with the learned potential PET-MAD, 64 runs (164 atoms): 2,583 to 5,877 s each on 4 vCPUs (AMD EPYC, Intel Xeon).", "r²SCAN relaxation in VASP, 128 runs (164 atoms): 961 to 6,635 s each on 16 vCPUs (AMD EPYC, Intel Xeon).", "HSE06 single point in VASP, 4 runs (164 atoms): 1,147 to 1,885 s each on 16 vCPUs (AMD EPYC, Intel Xeon)."]}